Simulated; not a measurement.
{"formula": "Mn(O2)F4", "space_group": "P-1", "property": "Bader charges", "method": {"name": "r²SCAN+rVV10, with Bader's analysis of the density", "program": "our DFT code", "known_error": "In our tests on over 100 crystals, our DFT code's and VASP's mean charges of an element differed by 0.01 e in the median, and by about 0.3 e at most, in perchlorates, where our DFT code's match a calculation with all the electrons."}, "notes": ["A Bader charge is not an oxidation state: in a salt it's usually smaller, and in an alloy it also counts how the atoms share the space.", "Our own script averages the atoms' charges, and gives any maximum of the density on a bond between two like atoms of a non-metal or metalloid to those atoms.", "Electrons between the atoms, as in an electride, count as an atom's unless the density has a maximum there.", "The remaining notes are on the crystal's structure and ground state.", "A non-collinear magnetic order, of which none was calculated, may be lower.", "r²SCAN+rVV10 can give a metal moments that are too large, or that the real one lacks, and can choose the wrong order."], "caution": "The crystal's structure or ground state is in some doubt; see the notes after the results.", "structure": {"cell": {"a": 2.995, "b": 4.758, "c": 6.692, "alpha": 78.98, "beta": 87.16, "gamma": 69.77}, "sites": [["Mn", "1a", 0, 0, 0], ["O", "2i", 0.1639, 0.4347, 0.4544], ["F", "2i", 0.0623, 0.9374, 0.7495], ["F", "2i", 0.3612, 0.2679, 0.937]], "relaxed_in": "r²SCAN+rVV10", "starting_structure": "a calculated one from the Alexandria database"}, "values": {"mean_charges_e": {"Mn": 2.17, "O": 0.12, "F": -0.6}, "mean_basin_volumes_Å3": {"Mn": 6.8, "O": 12.9, "F": 13.8}}, "ground_state": {"method": "r²SCAN+rVV10", "program": "our DFT code", "energy_above_hull_meV_per_atom": 77, "magnetic_order": "ferromagnetic", "kind_of_order_is_decided_in_this_method": false}, "notes_on_the_results": {"notes": ["The remaining notes are on the crystal's structure and ground state.", "The magnetic order is undecided, since the lowest states are too close to rank with confidence.", "The crystal's O₂ or O₃ groups have unpaired electrons, which r²SCAN+rVV10 spreads into a band. The superoxides of K, Rb and Cs are really insulators (Kováčik et al., 2012, arXiv:1206.1423), and this crystal may well be one too."]}, "run_times": {"this_property": ["Our DFT code, r²SCAN+rVV10 single point with Bader charges (7 atoms, 1,152 k-points, spin-polarised): 44 s on 16 vCPUs (AMD EPYC)."]}}